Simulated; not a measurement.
{"formula": "Ag3Cd2PuO6", "space_group": "C2/m", "property": "Bader charges", "method": {"name": "r²SCAN+U (U = 1 eV on Pu), with Bader's analysis of the density", "program": "our DFT code", "known_error": "In our tests on over 100 crystals, our DFT code's and VASP's mean charges of an element differed by 0.01 e in the median, and by about 0.3 e at most, in perchlorates, where our DFT code's match a calculation with all the electrons."}, "notes": ["A Bader charge is not an oxidation state: in a salt it's usually smaller, and in an alloy it also counts how the atoms share the space.", "Our own script averages the atoms' charges, and gives any maximum of the density on a bond between two like atoms of a non-metal or metalloid to those atoms.", "The values leave out spin–orbit coupling.", "The remaining notes are on the crystal's structure and ground state.", "r²SCAN+U can choose the wrong magnetic order, or give one to a crystal that really has none."], "caution": "The crystal's structure or ground state is in some doubt; see the notes after the results.", "values": {"mean_charges_e": {"Ag": 0.53, "Cd": 1.33, "Pu": 2.6, "O": -1.14}, "mean_basin_volumes_Å3": {"Ag": 22.6, "Cd": 14.4, "Pu": 14.8, "O": 13.3}}, "structure": {"cell": {"a": 5.88, "b": 10.21, "c": 6.662, "beta": 107.37}, "sites": [["Ag", "2a", 0, 0, 0], ["Ag", "4g", 0, 0.3453, 0], ["Cd", "4h", 0, 0.1667, 0.5], ["Pu", "2d", 0, 0.5, 0.5], ["O", "4i", 0.1264, 0, 0.3235], ["O", "8j", 0.0971, 0.3428, 0.3238]], "relaxed_in": "r²SCAN+U (U = 1 eV on Pu)", "starting_structure": "a calculated one from the Alexandria database"}, "ground_state": {"method": "r²SCAN+U", "program": "our DFT code", "energy_above_hull_meV_per_atom": 44, "magnetic_order": "antiferromagnetic"}, "notes_on_the_results": {"notes": ["The remaining notes are on the crystal's structure and ground state.", "The ground state's moments on plutonium are the spins alone, without the orbital moments that spin–orbit coupling brings. The real moments on plutonium, and their order, may be quite different, or they may vanish.", "The ground state's band edges weren't searched for again with spin–orbit coupling, so its gap with that may be too wide."]}, "run_times": {"this_property": ["Our DFT code, r²SCAN+U single point with Bader charges (24 atoms, 120 k-points, spin-polarised): 63 s on 16 vCPUs (Intel Xeon)."]}}